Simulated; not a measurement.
{"formula": "BaTe2F10", "space_group": "C2/c", "property": "Seebeck coefficient against doping and temperature", "of": {"carriers": "electrons"}, "method": {"name": "Boltzmann equation at a constant relaxation time, on HSE06's bands with spin–orbit coupling, as our own script fitted them to its levels and r²SCAN's", "program": "The DFT code and BoltzTraP2 26.3.1", "known_error": "In our only tests with gaps over 1 eV in r²SCAN, on three oxides and TiCoSb, whose gaps reach 2.2 eV, it fell short of all 14 measured coefficients, typically by a third."}, "notes": ["BoltzTraP2 interpolated the bands from 204 k-points that symmetry leaves distinct, and misses further points near the edges by about 1 meV.", "Each mass is that of one parabolic band with as many electrons and the same conductivity or Seebeck coefficient.", "The values without an axis are for grains of all orientations side by side. In so low a symmetry the axes are the conductivity's principal ones, which are found anew at each doping and temperature.", "While one sign of carrier conducts, the coefficient depends on how the relaxation time changes with energy, and not on its length. The second set of values has scattering in proportion to the density of states, which in doped crystals missed measurements by more, nearly always falling short, and sometimes had the wrong sign.", "The highest power factor is sought among the dopings of 10¹⁷ to 10²¹ per cm³ that give the coefficient the carriers' own sign, and leave the Fermi level within 0.5 eV of the gap.", "Doping only moves the Fermi level in the static crystal's bands, which is crude at 10²¹ per cm³. Phonon drag and polarons are left out, and whether the crystal can be so doped or so heated isn't calculated.", "The remaining notes are on the crystal's structure and ground state.", "The gap of a halide in r²SCAN+rVV10 is typically 25 to 35% too narrow, by our tests."], "structure": {"cell": {"a": 17.112, "b": 4.816, "c": 9.992, "beta": 111.54}, "sites": [["Ba", "4e", 0, 0.04, 0.25], ["Te", "8f", 0.1606, 0.452, 0.5642], ["F", "8f", 0.061, 0.2538, 0.555], ["F", "8f", 0.0737, 0.4389, 0.8695], ["F", "8f", 0.1094, 0.2747, 0.1522], ["F", "8f", 0.1676, 0.0968, 0.4625], ["F", "8f", 0.2024, 0.2612, 0.7485]], "relaxed_in": "r²SCAN+rVV10", "starting_structure": "a calculated one from the Materials Project"}, "values": {"net_doping_per_cm3": [1e+18, 1e+19, 1e+20, 1e+21], "seebeck_coefficient_microvolt_per_K": {"300 K": [-599, -402, -210, -51], "600 K": [-678, -479, -283, -98], "900 K": [-719, -521, -323, -131]}, "seebeck_coefficient_with_scattering_by_density_of_states_microvolt_per_K": {"300 K": [-538, -341, -152, -10], "600 K": [-626, -427, -232, -60], "900 K": [-676, -478, -280, -95]}, "seebeck_coefficient_by_axis_microvolt_per_K": {"best conducting": {"300 K": [-601, -404, -212, -55], "600 K": [-686, -488, -291, -114], "900 K": [-732, -534, -337, -148]}, "second": {"300 K": [-606, -408, -218, -58], "600 K": [-680, -482, -284, -91], "900 K": [-712, -514, -315, -115]}, "third": {"300 K": [-580, -382, -188, -6], "600 K": [-644, -445, -247, -53], "900 K": [-687, -488, -290, -100]}}, "conductivity_over_relaxation_time_1e18_per_ohm_m_s": {"300 K": [0.017, 0.17, 1.6, 9.9], "600 K": [0.011, 0.11, 1.1, 7.7], "900 K": [0.0081, 0.081, 0.79, 6.2]}, "conductivity_over_relaxation_time_by_axis_1e18_per_ohm_m_s": {"best conducting": {"300 K": [0.023, 0.23, 2.2, 14], "600 K": [0.016, 0.16, 1.5, 11], "900 K": [0.012, 0.12, 1.2, 9.7]}, "second": {"300 K": [0.019, 0.19, 1.8, 13], "600 K": [0.013, 0.13, 1.3, 9.4], "900 K": [0.0095, 0.095, 0.92, 7.1]}, "third": {"300 K": [0.0088, 0.087, 0.8, 3.3], "600 K": [0.0047, 0.047, 0.44, 2.4], "900 K": [0.0029, 0.029, 0.27, 1.8]}}, "fermi_level_above_the_conduction_band_bottom_eV": {"300 K": [-0.12, -0.06, 0.01, 0.12], "600 K": [-0.3, -0.18, -0.06, 0.09], "900 K": [-0.51, -0.33, -0.15, 0.06]}, "conductivity_mass_in_electron_masses": {"300 K": [1.7, 1.7, 1.7, 2.8], "600 K": [2.5, 2.5, 2.6, 3.6], "900 K": [3.5, 3.5, 3.6, 4.6]}, "seebeck_mass_in_electron_masses": {"300 K": [2.3, 2.3, 2.3, 1.7], "600 K": [2.1, 2.1, 2.1, 1.8], "900 K": [1.9, 1.9, 1.9, 1.7]}, "highest_power_factor_over_relaxation_time_1e10_W_per_m_K2_s": {"300 K": 7.5, "600 K": 11, "900 K": 12}, "doping_at_that_power_factor_per_cm3": {"300 K": 2e+20, "600 K": 3e+20, "900 K": 5e+20}, "seebeck_coefficient_at_that_power_factor_microvolt_per_K": {"300 K": -165, "600 K": -184, "900 K": -190}, "gap_of_these_bands_eV": 6.46}, "ground_state": {"method": "r²SCAN+rVV10", "program": "dft", "energy_above_hull_meV_per_atom": 0, "magnetic_order": "none"}, "notes_on_the_results": {"notes": ["The bands are r²SCAN's, corrected by a fit to HSE06's own levels at 36 k-points. Near the edges the fit misses a point that is left out of it by about 2 meV, on average.", "The bands have a gap of 6.46 eV, against a gap of 5.55 eV in r²SCAN with spin–orbit coupling.", "Within 0.3 eV of their bottom, the conduction bands have minima at a point near k = (1, 0.36, 0) (2 valleys) and at a point near k = (0, 0.48, 0) (2 valleys, 0.21 eV higher). Here k is in the reciprocal axes of the conventional cell. Valleys with a barrier of under 15 meV between them count as one."]}, "run_times": {"this_property": ["r²SCAN single point (26 atoms, 30 k-points): 13 s on 4 vCPUs (AMD EPYC).", "r²SCAN single point (26 atoms, 108 k-points): 18 s on 16 vCPUs (AMD EPYC).", "r²SCAN single point with band energies, 3 runs (26 atoms, 30 k-points): from 12 s (bands at 33 k-points) to 14 s (bands at 67 k-points) on 16 vCPUs (AMD EPYC), summing to 39 s.", "r²SCAN+SOC single point with band energies, 7 runs (26 atoms, 30 k-points): from 21 s (bands at 6 k-points) to 80 s (bands at 59 k-points) on 16 vCPUs (AMD EPYC), summing to 6.0 min.", "Gaussian-process model of a hybrid's correction to the bands, 3 runs: 1 to 2 s each on 4 vCPUs (AMD EPYC), summing to 5 s.", "HSE06+SOC single point with band energies, 5 runs (26 atoms, 12 k-points, bands at 6 k-points, light settings): 83 s to 1.7 min each on 32 vCPUs (AMD EPYC), summing to 7.5 min.", "BoltzTraP2, band interpolation and Boltzmann transport (26 atoms, 10 bands, 204 irreducible k-points): 5 s on 4 vCPUs (AMD EPYC).", "BoltzTraP2, band interpolation and search for valleys (26 atoms, 10 bands, 204 irreducible k-points): 3 s on 4 vCPUs (AMD EPYC).", "Together these used 5.9 vCPU-hours."]}}